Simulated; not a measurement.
{"formula": "Ta5GeB2", "space_group": "I4/mcm", "property": "optical response and colour of a metal", "method": {"name": "r²SCAN", "program": "dft", "known_error": "In our tests on 21 metals, its reflectance near 633 nm missed the measured one by 4 percentage points in the median, but by 19 to 28 in copper, TiN and AuAl₂, and in an earlier test by 38 in VN."}, "notes": ["The spectrum is that of independent particles, without local fields or spin–orbit coupling. The free electrons' damping isn't calculated, but taken as 0.1 eV. The transitions between bands are smeared by 0.1 eV, and their lifetimes, which would smooth peaks and dips, are left out.", "A reflectance is a flat surface's at normal incidence, and the colour is that of its mirror reflection in daylight. They and ε are means over polarisations. The film is free-standing and has that mean ε, and the sunlight is AM1.5G. The sphere is far smaller than the wavelength, and a value for a range is a mean over photon energy.", "The lowest plasmon is taken as the first energy at which ε₁ rises through zero with an ε₂ under 2, or under 5 if that zero is sharp. The strongest peak of energy loss can lie far higher. Over 8 eV ε₁ often grazes zero, so the plasmon can be many eV wide, and another zero could have counted. Its energy hasn't been tested against measurement."], "structure": {"cell": {"a": 6.248, "c": 11.614}, "sites": [["Ta", "4c", 0, 0, 0], ["Ta", "16l", 0.166, 0.666, 0.1373], ["Ge", "4a", 0, 0, 0.25], ["B", "8h", 0.3803, 0.8803, 0]], "relaxed_in": "r²SCAN", "starting_structure": "a calculated one from the Materials Project"}, "values": {"unscreened_plasma_energy_of_free_electrons_eV": 3.56, "least_unscreened_plasma_energy_over_polarisations_eV": 3.5, "polarisation_of_plasmon_and_onset": "none, as they are those of the mean ε", "lowest_plasmon_eV": 22.44, "interband_onset_eV": null, "reflectance_percent": {"450 nm": 47, "550 nm": 49, "633 nm": 52, "650 nm": 53}, "permittivity_at_633_nm": {"ε1": 3.7, "ε2": 21}, "interband_ε2": {"0.5 eV": 33, "0.75 eV": 29, "1 eV": 33, "1.25 eV": 34, "1.5 eV": 27, "2 eV": 21, "3 eV": 15, "5 eV": 12}, "colour_CIELAB": {"L*": 76, "a*": 1, "b*": 3, "C*": 3}, "sunlight_absorbed_by_an_opaque_piece_percent": 46, "daylight_through_a_10_nm_film_percent": 24, "width_of_hyperbolic_range_eV": 0.0, "absorption_of_a_small_sphere_in_water_um2_per_um3": {"400 to 700 nm": 13, "700 to 1350 nm": 4.4}, "mean_interband_ε2_from_800_to_2500_nm": 31}, "ground_state": {"method": "r²SCAN", "program": "dft", "energy_above_hull_meV_per_atom": 0, "magnetic_order": "none"}, "notes_on_the_results": {"notes": ["The free electrons' plasma energy is 3.56 eV (3.6 across c and 3.5 along c). The mean ε₁ first rises through zero at 0.64 eV, but with an ε₂ of 34 that is too damped to count as a plasmon. The lowest zero that is sharp, or has little loss, is the plasmon at 22.44 eV.", "Up to 8 eV, the mean ε₂ of the transitions between bands has a local peak of 36 at 1.2 eV. It is already over 1 at 0.3 eV, the lowest energy that is looked at, so no onset is given. A clear window, in which it stays under 1 just above the plasmon, is looked for only where the plasmon lies under 5 eV.", "At 633 nm, depending on the polarisation, it reflects 53% across c and 50% along c, a contrast of 4 points by the unrounded values.", "The absorption of a small sphere of it in water has no strong, clear peak between 0.5 and 5 eV, but rises to 35 μm² per μm³ by 5 eV. The sphere's plasmon needs ε₁ near −3.5 and a small ε₂.", "From 7.35 eV to 7.83 eV, ε₁ is negative for one polarisation and positive for another, and that is the widest of several such stretches. But to count as hyperbolic it has to be larger in size than ε₂ in both, and no such range is 0.05 eV wide. Within that stretch it comes nearest at 7.73 eV, where ε is 0.77 + 11i across c and −0.66 + 9.8i along c."]}, "run_times": {"this_property": ["r²SCAN single point with independent-particle optics (16 atoms, 245 k-points, 120 empty bands): 47 min on 4 vCPUs (Intel Xeon)."]}}